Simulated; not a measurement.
{"formula": "CaZr(SO4)3", "space_group": "R3c", "property": "point defect", "of": {"defect": "Ca on Zr's site"}, "method": {"name": "r²SCAN supercell at one k-point, searched from several starting structures in PBEsol, corrected for its size, and set against HSE06's band edges", "program": "VASP 6.6.1, with our DFT code for the band edges and the permittivity, and pydefect 0.10.1 for the correction"}, "notes": ["Charges from +2 to −2 were calculated, in a supercell of 102 atoms whose images lie 9.4 Å apart. There, at one mean-value k-point, away from Γ, VASP relaxed 15 defect structures with PBEsol, and then, with r²SCAN, the best at each charge that the defect held. A relaxation stops, often at its first step in the second functional, once it is predicted to gain under 4 meV more in the first or 8 meV in the second, and that gain is counted. One that runs out of steps may have up to 50 meV left. The size correction (after Kumagai and Oba) uses a static permittivity of 7.2 to 7.4 by axis.", "Each charge's spin was chosen at a k-point that splits degenerate levels, and in PBEsol unless another came close there, so a higher one may be the true one. Only the nearest neighbours are listed, so longer bonds may be left out.", "The remaining notes are on the crystal's structure and ground state.", "The gap in r²SCAN is typically 20 to 30% too narrow, by our tests."], "caution": "Some of these results are doubtful; see the notes after them.", "structure": {"cell": {"a": 8.993, "c": 23.618}, "sites": [["Ca", "6a", 0, 0, -0.0044], ["Zr", "6a", 0, 0, 0.2075], ["S", "18b", 0.0682, 0.3731, 0.2728], ["O", "18b", 0.0283, 0.2073, 0.5582], ["O", "18b", 0.0747, 0.2132, 0.2585], ["O", "18b", 0.0958, 0.4373, 0.6237], ["O", "18b", 0.1906, 0.4527, 0.3218]], "relaxed_in": "r²SCAN", "starting_structure": "a calculated one from the Materials Project"}, "values": {"stable_charges": null, "transition_levels": null, "formation_energy_with_fermi_level_at_valence_band_top_eV": null, "formation_energy_with_fermi_level_in_mid_gap_eV": null}, "ground_state": {"method": "r²SCAN", "program": "our DFT code", "energy_above_hull_meV_per_atom": 2, "magnetic_order": "none"}, "notes_on_the_results": {"notes": ["The band edges are HSE06's, by our DFT code, 5.9 eV apart. Aligned by the mean electrostatic potential, HSE06's valence-band top lies 0.84 eV below r²SCAN's, and its conduction-band bottom 0.36 eV above r²SCAN's, whose gap is 4.70 eV with the supercell's settings. Unless it is said below, a deep level stays put while those edges move, so its depth changes by that edge's shift.", "The defect's levels aren't settled, since at a charge of 0 a run didn't finish or didn't settle.", "The study goes on without counting those runs of the defect, so none of the numbers below is settled. As the Fermi level rises through the gap, the defect's charge goes from 0 to −1, then −2. (0/−1) isn't settled: it comes out 0.59 eV above the valence-band top and 5.31 eV below the conduction-band bottom, but would move towards the trapped hole's level by as much as that one is too deep. The crossing (0/−2) doesn't depend on that, and lies 1.56 eV above the valence-band top. (−1/−2) lies 2.53 eV above the valence-band top and 3.38 eV below the conduction-band bottom: its hole traps itself on a pair of O that were 2.41 Å apart. That comes from the closed shell's own orbital, counted from the band edge, which avoids the self-interaction that spreads such a carrier. This level moves with that edge, so HSE06's shift is no part of its depth.", "At a charge of −2, it has 6 O at 2.30 to 2.33 Å, where Zr had 6 O at 2.07 to 2.10 Å. At a charge of 0, with two unpaired electrons, it has 6 O at 2.29 to 2.32 Å, where Zr had 6 O at 2.07 to 2.10 Å. At a charge of −1 the defect has the trapped hole. It is shared by two O, which close from 2.41 to 2.22 Å and hold 50% and 40% of its orbital.", "Formation energy, not settled: 0.69 eV with the Fermi level in mid-gap (3.48 eV at the valence-band top and −5.21 eV at the conduction-band bottom), under the conditions of growth that favour the defect most, with chemical potentials, counted from the elements at 0 K, of −8.40 eV for Ca and −10.58 eV for Zr, in equilibrium with O₂ gas at 1000 K and 1 bar, solid Zr(SO₄)₂ from the Materials Project and solid CaS₂O₇ (structure by analogy). Under the conditions that favour it least, it costs 1.55 eV more. Where the energy is below zero, the defect would form until it had moved the Fermi level. These energies put the crystal 2 meV per atom above its competing phases of other formulas, which is within the functional's error, so it is taken as level with them, which narrows the chemical potentials' range or fixes them.", "At a charge of −1 the defect can capture an electron from the conduction-band bottom, which frees 3.38 eV. Its luminescence isn't settled, since its levels aren't, so these numbers are only for information. The atoms then move, by 3.8 amu^½ Å in mass-weighted distance, and give 1.60 eV to phonons, so the emission peaks at 1.78 eV. Of that relaxation, 0.44 eV is the correction for the cell's size, mostly for the ions' polarisation beyond it. The motion and its forces are only those within the cell. By the forces that set off that motion, the phonons' mean energy is 84 meV, and so the Huang–Rhys factor is 19. That makes the band 0.86 eV wide at half its height in the cold, and 0.90 eV at 300 K. The two states' parabolas cross 0.50 eV up, which is the classical barrier to capture without light. Any error in HSE06's gap passes into these energies.", "At a charge of 0 at least one starting structure didn't settle, or rearranged the whole cell, and is left out."], "on_the_method": {"known_error": "This sort of defect wasn't checked systematically, but donors' levels deeper than 0.1 eV were 0.4 eV from measured ones on average, and anion vacancies' 0.6 eV; formation energies were 0.5 eV off for Schottky and Frenkel pairs, nearly all in halides, and a like calculation of neutral oxygen vacancies was 0.8 eV off."}}, "run_times": {"this_property": ["Our DFT code, r²SCAN single point (34 atoms, 16 k-points): 9 s on 4 vCPUs (AMD EPYC).", "Our DFT code, HSE06 single point (34 atoms, 16 k-points): 2.1 min on 16 vCPUs (Intel Xeon).", "Our DFT code, r²SCAN single point with band energies (34 atoms, 50 k-points, bands at 4 k-points): 22 s on 16 vCPUs (Intel Xeon).", "Our DFT code, r²SCAN DFPT Γ-point phonons, permittivity and Born charges with their ground state (34 atoms, 16 k-points, further k-points of its own for the field's response): 83 s on 16 vCPUs (AMD EPYC).", "pydefect, finite-size charge corrections, 23 runs: 2 to 5 s each on 4 vCPUs, summing to 60 s.", "Its runs, timed or not, include those on the perfect crystal, and any on an element, but not those behind its hull of competing phases."]}}